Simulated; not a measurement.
{"material": "amorphous Co₅₁Fe₂₉P₂₀", "nominal_atomic_percent": {"Co": 51.0, "Fe": 29.0, "P": 20.0}, "how_its_cells_were_made": "The learned potential PET-OMat-S 1.0 cooled 4 melts of about 100 atoms (starting temperature 1700 to 1800 K) at 18 to 19 K/ps, with its pressure corrected to DFT's, to 45% of their starting temperature, and then to 300 K in a few ps. VASP, in r²SCAN at one k-point, with collinear spin from a ferromagnetic start, then relaxed each glass's atoms and volume at 0 K. So fast a quench leaves more disorder than a real glass has, and the composition may really crystallise or unmix.", "cell": "Number 3 of 4. One cell's values scatter about the glass's.", "atoms_in_the_cell": {"Co": 50, "Fe": 29, "P": 20}, "structure": {"method": "A learned potential's quench, relaxed in r²SCAN by VASP.", "cubic_cell_side_angstrom": 10.358, "positions_angstrom": {"Co": [[10.08, 3.38, 2.34], [1.58, 4.68, 1.54], [6.82, 4.52, 9.19], [5.42, 6.85, 8.28], [2.36, 8.9, 4.83], [2.72, 9.24, 9.03], [10.04, 8.33, 1.3], [10.01, 4.59, 0.11], [7.23, 6.09, 2.84], [4.53, 9.88, 4.9], [0.58, 1.07, 2.5], [1.96, 2.97, 3.54], [6.74, 2.27, 10.29], [0.03, 9.06, 3.73], [10.05, 2.68, 4.84], [6.93, 0.57, 8.46], [4.35, 4.94, 9.11], [8.07, 2.27, 3.33], [8.41, 9.1, 5.15], [4.89, 9.08, 7.6], [3.54, 5.75, 7.05], [2.85, 3.5, 7.59], [7.36, 2.84, 7.65], [4.01, 4.19, 5.0], [9.29, 4.89, 8.24], [6.04, 5.06, 6.74], [8.79, 6.83, 9.87], [5.48, 1.1, 6.59], [4.78, 6.07, 3.56], [8.87, 9.67, 10.06], [6.41, 8.22, 3.92], [8.89, 1.48, 0.95], [2.34, 1.43, 9.08], [1.08, 1.64, 6.91], [8.24, 10.11, 2.55], [0.75, 3.37, 8.58], [2.23, 7.86, 0.58], [3.95, 3.8, 2.22], [6.63, 10.26, 0.42], [4.71, 1.67, 1.2], [2.64, 6.45, 5.01], [3.35, 1.86, 5.56], [2.84, 3.49, 10.19], [0.96, 5.37, 6.73], [8.48, 4.67, 5.89], [4.89, 2.57, 8.83], [6.64, 3.05, 5.24], [3.15, 10.19, 0.89], [1.36, 0.76, 4.76], [7.42, 8.17, 1.16]], "Fe": [[8.94, 6.64, 4.7], [0.62, 2.41, 0.33], [6.37, 6.17, 0.28], [3.6, 8.19, 2.89], [0.77, 10.27, 0.23], [9.5, 5.86, 2.16], [3.11, 0.49, 3.24], [9.61, 1.27, 8.72], [4.77, 8.39, 0.11], [6.8, 0.49, 4.45], [8.42, 1.13, 6.32], [0.42, 8.01, 9.07], [4.95, 1.94, 3.79], [6.88, 8.54, 9.1], [9.6, 7.09, 7.07], [0.54, 4.99, 4.22], [7.03, 7.52, 6.45], [2.95, 10.27, 6.82], [5.35, 9.86, 2.46], [4.67, 7.49, 5.69], [2.06, 7.69, 7.17], [0.3, 9.42, 6.22], [7.84, 4.14, 1.26], [4.68, 0.32, 9.39], [3.73, 5.95, 0.97], [8.8, 9.28, 7.73], [6.14, 3.99, 3.03], [1.29, 6.97, 2.86], [1.78, 5.52, 9.13]], "P": [[9.42, 0.63, 4.31], [3.41, 7.14, 9.06], [0.9, 10.15, 8.22], [2.54, 2.06, 1.58], [7.58, 6.24, 8.09], [2.78, 5.23, 3.28], [1.69, 3.43, 5.68], [0.56, 6.48, 0.55], [6.76, 9.68, 6.5], [6.71, 1.39, 2.02], [0.68, 7.32, 5.22], [8.55, 4.35, 3.71], [1.6, 9.28, 2.28], [5.32, 3.87, 0.49], [6.53, 5.98, 4.89], [9.56, 3.03, 6.95], [4.97, 3.21, 6.77], [5.54, 7.38, 2.02], [8.65, 3.1, 9.64], [8.63, 7.96, 2.95]]}}, "density": {"method": "The volume that VASP's r²SCAN gave after the learned potential's quench.", "known_error": "Against 31 measured amorphous metals it was 3% high on average, and its root-mean-square error in a change was 9%.", "g_per_cm3": 7.75}}